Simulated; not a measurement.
{"formula": "Ba2Pd5Ge4", "space_group": "Cmce", "property": "electric field gradients and quadrupole couplings", "method": {"name": "r²SCAN", "program": "our DFT code", "known_error": "In our tests on 74 crystals, 83 quadrupole couplings of various elements lay typically 10% from the measured ones, and within 25% four times in five, though small ones can be far off."}, "notes": ["The gradients are for atoms at rest. Vzz is the tensor's principal value of largest size. A coupling is the size of eQVzz/h, for the isotope's tabulated quadrupole moment Q (Stone, IAEA, INDC(NDS)-0833, 2021). A site's number counts its element's sites in the structure's order."], "caution": "Some of these results are doubtful; see the notes after them.", "values": {"sites": {"Ba": {"Vzz_1e21_V_per_m2": 12.6, "asymmetry": 0.87, "Vzz_axis": "at 66° to its shortest bond (to Pd)", "isotope": "137Ba", "quadrupole_coupling_size_MHz": 71.8, "highest_NQR_line_MHz": 40.2}, "Pd1": {"Vzz_1e21_V_per_m2": 5.22, "asymmetry": 0.08, "isotope": "105Pd", "quadrupole_coupling_size_MHz": 83.3, "highest_NQR_line_MHz": 24.9}, "Pd2": {"Vzz_1e21_V_per_m2": -5.49, "asymmetry": 0.67, "isotope": "105Pd", "quadrupole_coupling_size_MHz": 87.6, "highest_NQR_line_MHz": 24.5}, "Pd3": {"Vzz_1e21_V_per_m2": 7.24, "asymmetry": 0.95, "isotope": "105Pd", "quadrupole_coupling_size_MHz": 116, "highest_NQR_line_MHz": 30.8}, "Ge": {"Vzz_1e21_V_per_m2": 8.12, "asymmetry": 0.23, "isotope": "73Ge", "quadrupole_coupling_size_MHz": 38.5, "highest_NQR_line_MHz": 6.39}}}, "structure": {"cell": {"a": 11.092, "b": 14.227, "c": 5.894}, "sites": [["Ba", "8f", 0, 0.1431, 0.4642], ["Pd", "4a", 0, 0, 0], ["Pd", "8e", 0.25, 0.0241, 0.25], ["Pd", "8e", 0.25, 0.2269, 0.25], ["Ge", "16g", 0.1695, 0.1238, 0.9403]], "relaxed_in": "r²SCAN", "starting_structure": "a measured one from the Crystallography Open Database"}, "ground_state": {"method": "r²SCAN", "program": "our DFT code", "energy_above_hull_meV_per_atom": 0, "magnetic_order": "none"}, "notes_on_the_results": {"notes": ["The gradient at Pd1, Pd2 and Pd3 is what is left of large parts that cancel. In our repeats of gradients over 0.3 × 10²¹ V/m² that passed our other checks, our DFT code's and VASP's sizes differed by over a quarter at 3 of 36 sites of Pd and 12 of 55 of Pt.", "At Pd1, Pd2, Pd3 and Ge, a coarser mesh of k-points may change the gradient by up to a quarter, or by 0.04 × 10²¹ V/m² where it is small.", "Where the asymmetry is near 1, Vzz's sign and axis say little.", "The remaining notes are on the crystal's structure and ground state.", "Learned potentials relaxed some other structures of this formula and put them higher, and DFT didn't calculate them, so one may still be lower."]}, "run_times": {"this_property": ["Our DFT code, r²SCAN single point with electric field gradients, 2 runs (22 atoms): 24 s (216 k-points) and 30 s (432 k-points) on 16 vCPUs (AMD EPYC)."]}}